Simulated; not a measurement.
{"formula": "Bi2Ga2Al2O9", "space_group": "Pbam", "property": "effective masses", "method": {"name": "r²SCAN without spin–orbit coupling or phonons, as the bare bands' conductivity masses, averaged over each edge's carriers at 300 K", "program": "The DFT code and BoltzTraP2 26.3.1", "known_error": "In our tests against HSE06 with spin–orbit coupling, r²SCAN's mean masses were 8% off for the electrons of 12 semiconductors and 13% off for the holes of nine, which were mostly too light."}, "notes": ["A carrier's mass is the harmonic mean over directions.", "The distance to the next band is the least at one k-point, among the states within 0.1 eV of the edge.", "Spin–orbit coupling on its heavy atoms can change the masses markedly.", "Coordinates of k are in the reciprocal axes of the conventional cell.", "The remaining notes are on the crystal's structure and ground state.", "With spin–orbit coupling a gap in r²SCAN is usually too narrow, so it needn't be nearer the real one than the gap without."], "caution": "The crystal's structure or ground state is in some doubt; see the notes after the results.", "values": {"electron_mass_mₑ": 0.62, "electron_masses_by_direction_mₑ": {"along c": 0.49, "along a": 0.5, "along b": 1.3}, "electron_density_of_states_mass_mₑ": 0.67, "effective_density_of_conduction_states_at_300_K_per_cm3": 1.4e+19, "conduction_bottom_at": "zone-boundary point k = (0, 0, 0.5)", "distance_to_the_next_conduction_band_eV": 0.8, "hole_mass_mₑ": 2.3, "hole_masses_by_direction_mₑ": {"along a": 1.1, "along b": 5.1, "along c": 5.6}, "hole_density_of_states_mass_mₑ": 3.4, "effective_density_of_valence_states_at_300_K_per_cm3": 1.6e+20, "valence_top_at": "zone-boundary point k = (0, 0, 0.5)", "distance_to_the_next_valence_band_eV": 0.0}, "structure": {"cell": {"a": 7.865, "b": 8.199, "c": 5.763}, "sites": [["Bi", "4g", 0.1694, 0.3346, 0], ["Ga", "4h", 0.1527, 0.6647, 0.5], ["Al", "4e", 0, 0, 0.2578], ["O", "2d", 0, 0.5, 0.5], ["O", "4g", 0.1407, 0.0716, 0], ["O", "4h", 0.1284, 0.0893, 0.5], ["O", "8i", 0.1294, 0.8002, 0.2438]], "relaxed_in": "r²SCAN", "starting_structure": "a calculated one from the Materials Project"}, "ground_state": {"method": "r²SCAN", "program": "dft", "energy_above_hull_meV_per_atom": 0, "magnetic_order": "none"}, "notes_on_the_results": {"notes": ["The remaining notes are on the crystal's structure and ground state.", "Learned potentials relaxed some other structures of this formula and put them higher, and DFT didn't calculate them, so one may still be lower.", "Without spin–orbit coupling, a wide gap in r²SCAN of an oxide of Bi is typically within about 10% of the measured edge of absorption."]}, "run_times": {"this_property": ["r²SCAN single point with band energies, 5 runs (30 atoms, 24 k-points): from 14 s (bands at 36 k-points) to 2.2 min (bands at 320 k-points) on 16 vCPUs, summing to 6.3 min.", "r²SCAN single point with band energies (30 atoms, 24 k-points, bands at 9 k-points): 14 s on 4 vCPUs (AMD EPYC).", "BoltzTraP2, band interpolation and Boltzmann transport (30 atoms, 8 bands, 473 irreducible k-points): 21 s on 4 vCPUs (AMD EPYC).", "Together these used 1.7 vCPU-hours."]}}